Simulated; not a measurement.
{"formula": "VFePd4", "space_group": "Pmmm", "property": "relaxed structure and formation energy", "method": {"name": "r²SCAN", "program": "dft", "known_error": "On magnetic metals in our tests, it missed measured formation enthalpies by 0.08 eV per atom and volumes by 2% on average. Its competing phases and elements may have used any of our builds. Put on one zero, their energies agreed within 0.13 meV per atom in nine of ten, but about one magnetic run in fifty ended in another state."}, "notes": ["A learned potential took the relaxation's first steps, and DFT finished it. No distortion of lower symmetry was looked for, except any that an order of spins or orbitals brings, so the crystal may be unstable against one.", "The hull is built from a list of measured and predicted phases of these elements, in the same method. Most of those were relaxed by a learned potential and then loosely by DFT, which in a few left the potential's cell as it was.", "In our tests the cohesive energies of 22 transition metals missed by 0.4 eV per atom on average, and a compound carries its elements' errors in proportion.", "The states at the Fermi level are averaged over about 0.1 eV.", "A label such as Pd1 counts that element's sites, in the structure's order.", "The formation energy is relative to bcc V, ferromagnetic bcc Fe and fcc Pd (ferromagnetic in r²SCAN, unlike the real metal; the moments lower that metal by about 10 meV per Pd atom).", "Our list of phases has no other structure of this formula, so none was compared.", "r²SCAN puts the magnetic metals Cr, Fe and Co too low in energy beside many of their compounds, so one that has been made can seem unstable, most of all where that element is among its competing phases. In our tests, the formation energies of CoSb, Co₂P, Zr₂Co, HfCo₂, FeGe, FeSi and Cr₃Si lay about 0.1 to 0.2 eV per atom above measured ones, but those of Pt's alloys with Cr or Fe (CrPt₃, FePt, FePt₃ and Fe₃Pt) lay about as far below.", "r²SCAN can give a metal moments that are too large, or that the real one lacks, and can choose the wrong order."], "structure": {"cell": {"a": 2.791, "b": 3.7, "c": 8.309}, "sites": [["V", "1a", 0, 0, 0], ["Fe", "1h", 0.5, 0.5, 0.5], ["Pd", "2q", 0, 0, 0.3384], ["Pd", "2t", 0.5, 0.5, 0.1612]], "relaxed_in": "r²SCAN", "before_relaxation": {"source": "a calculated one from the Open Quantum Materials Database", "space_group": "Pmmm", "cell": {"a": 2.751, "b": 3.772, "c": 8.337}, "sites": [["V", "1a", 0, 0, 0], ["Fe", "1h", 0.5, 0.5, 0.5], ["Pd", "2q", 0, 0, 0.3383], ["Pd", "2t", 0.5, 0.5, 0.1613]]}}, "values": {"formation_energy_eV_per_atom": -0.218, "energy_above_hull_meV_per_atom": 32, "cohesive_energy_eV_per_atom": 4.51, "band_gap_eV": 0.0, "states_at_fermi_level_per_eV_per_atom": 0.67, "unenhanced_sommerfeld_coefficient_mJ_per_K2_per_mol_of_atoms": 1.58, "density_g_per_cm3": 10.3, "volume_Å3_per_atom": 14.3, "magnetic_order": "ferrimagnetic", "kind_of_order_is_decided_in_this_method": true, "net_moment_μB_per_formula_unit": 2.16, "dimensions_of_bonding": 3, "is_polar": false, "nearest_neighbours_Å": {"Fe–Pd": 2.68, "V–Pd": 2.68}, "neighbours": {"V": "10 Pd (8 at 2.68 and 2 at 2.81 Å) and 2 V at 2.79 Å [cuboctahedron]", "Fe": "10 Pd (8 at 2.68 and 2 at 2.82 Å) and 2 Fe at 2.79 Å [cuboctahedron]", "Pd1": "4 Fe at 2.68 Å, 7 Pd (1 at 2.69, 4 at 2.75 and 2 at 2.79 Å) and 1 V at 2.81 Å [cuboctahedron]", "Pd2": "4 V at 2.68 Å, 7 Pd (1 at 2.68, 4 at 2.75 and 2 at 2.79 Å) and 1 Fe at 2.82 Å [cuboctahedron]"}, "lowest_mixture_of_other_formulas": [{"formula": "VFe2Pd6", "space_group": "Fmmm", "share_of_atoms": 0.75, "formation_energy_eV_per_atom": -0.229, "structure_is_from": "Alexandria"}, {"formula": "VPd2", "space_group": "Immm", "share_of_atoms": 0.25, "formation_energy_eV_per_atom": -0.314, "structure_is_from": "the Materials Project"}], "energy_above_that_mixture_meV_per_atom": 32}, "run_times": {"relaxation_and_ground_state": ["The learned potential PET-OMat, first guess at the structure, which DFT may not use (6 atoms): 13 s on 4 vCPUs (AMD EPYC).", "r²SCAN single point (6 atoms, 96 k-points, spin-polarised): 1.7 min on 4 vCPUs (AMD EPYC).", "r²SCAN relaxation, 3 runs (spin-polarised): from 15 s (6 atoms, 1,050 k-points, 4 steps) to 19 s (12 atoms, 256 k-points, 5 steps) on 16 vCPUs (AMD EPYC), summing to 51 s.", "r²SCAN single point, 7 runs (6 atoms): from 10 s (504 k-points, light settings) to 39 s (1,050 k-points, spin-polarised) on 4 vCPUs (AMD EPYC), summing to 2.2 min.", "r²SCAN single point, 7 runs (spin-polarised): from 13 s (12 atoms, 280 k-points, light settings) to 38 s (24 atoms, 144 k-points, light settings) on 16 vCPUs (AMD EPYC), summing to 2.6 min.", "r²SCAN single point with band energies (6 atoms, 1,050 k-points, bands at 422 k-points, spin-polarised): 17 s on 16 vCPUs (AMD EPYC).", "Together these used 76 vCPU-minutes."]}}